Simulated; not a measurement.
{"formula": "Na3LiPb3O8", "space_group": "R-3m", "property": "electric field gradients and quadrupole couplings", "method": {"name": "r²SCAN", "program": "dft", "known_error": "In our tests on 74 crystals, 83 quadrupole couplings of various elements lay typically 10% from the measured ones, and within 25% four times in five, though small ones can be far off."}, "notes": ["The gradients are for atoms at rest. Vzz is the tensor's principal value of largest size. A coupling is the size of eQVzz/h, for the isotope's tabulated quadrupole moment Q (Stone, IAEA, INDC(NDS)-0833, 2021). A site's number counts its element's sites in the structure's order.", "Spin–orbit coupling is left out, which can move the gradients at and beside Pb. In our tests it moved some heavy elements' by next to nothing, and Bi's in Bi₂Se₃ by over half.", "We haven't compared a gradient at Pb with measurement, so the known error doesn't cover it.", "The remaining notes are on the crystal's structure and ground state.", "The gap in r²SCAN is typically 20 to 30% too narrow, by our tests."], "values": {"sites": {"Na": {"Vzz_1e21_V_per_m2": -0.33, "asymmetry": 0.47, "Vzz_axis": "at 13° to its shortest bond (to O)", "isotope": "23Na", "quadrupole_coupling_size_MHz": 0.838, "highest_NQR_line_MHz": 0.434}, "Li": {"Vzz_1e21_V_per_m2": 0.069, "asymmetry": 0.0, "isotope": "7Li", "quadrupole_coupling_size_MHz": 0.067, "highest_NQR_line_MHz": 0.033}, "Pb": {"Vzz_1e21_V_per_m2": 30.6, "asymmetry": 0.29}, "O1": {"Vzz_1e21_V_per_m2": -2.44, "asymmetry": 0.0, "isotope": "17O", "quadrupole_coupling_size_MHz": 1.51, "highest_NQR_line_MHz": 0.453}, "O2": {"Vzz_1e21_V_per_m2": -11.2, "asymmetry": 0.39, "isotope": "17O", "quadrupole_coupling_size_MHz": 6.91, "highest_NQR_line_MHz": 2.02}}}, "structure": {"cell": {"a": 6.51, "c": 16.479}, "sites": [["Na", "9d", 0.5, 0, 0.5], ["Li", "3a", 0, 0, 0], ["Pb", "9e", 0.5, 0, 0], ["O", "6c", 0, 0, 0.2549], ["O", "18h", 0.1646, 0.8354, 0.5997]], "relaxed_in": "r²SCAN", "starting_structure": "a calculated one from the Alexandria database"}, "ground_state": {"method": "r²SCAN", "program": "dft", "energy_above_hull_meV_per_atom": 60, "magnetic_order": "none"}, "run_times": {"this_property": ["r²SCAN single point with electric field gradients (15 atoms, 6×6×6 k-mesh): 20 s on 4 vCPUs (Intel Xeon)."]}}